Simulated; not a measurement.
{"formula": "LaYRhCu", "space_group": "Amm2", "property": "relaxed structure and formation energy", "method": {"name": "r²SCAN", "program": "dft", "known_error": "On alloys and other crystals with few anions or none in our tests, it missed measured formation enthalpies by 0.05 eV per atom and volumes by 1.5% on average. Its competing phases and elements may have used any of our builds. Put on one zero, their energies agreed within 0.13 meV per atom in nine of ten, but about one magnetic run in fifty ended in another state."}, "notes": ["A learned potential took the relaxation's first steps, and DFT finished it. No distortion of lower symmetry was looked for, except any that an order of spins or orbitals brings, so the crystal may be unstable against one.", "The hull is built from a list of measured and predicted phases of these elements, in the same method. Most of those were relaxed by a learned potential and then loosely by DFT, which in a few left the potential's cell as it was.", "In our tests the cohesive energies of 22 transition metals missed by 0.4 eV per atom on average, and a compound carries its elements' errors in proportion.", "The states at the Fermi level are averaged over about 0.1 eV.", "The formation energy is relative to double hcp La, hcp Y (ferromagnetic in r²SCAN, unlike the real metal; the moments lower that metal by about 40 meV per Y atom), fcc Rh and fcc Cu.", "Our list of phases has no other structure of this formula, so none was compared."], "values": {"formation_energy_eV_per_atom": -0.52, "energy_above_hull_meV_per_atom": 28, "cohesive_energy_eV_per_atom": 4.87, "band_gap_eV": 0.0, "states_at_fermi_level_per_eV_per_atom": 0.8, "unenhanced_sommerfeld_coefficient_mJ_per_K2_per_mol_of_atoms": 1.88, "density_g_per_cm3": 7.17, "volume_Å3_per_atom": 22.83, "magnetic_order": "none", "dimensions_of_bonding": 3, "is_polar": true, "nearest_neighbours_Å": {"Rh–Cu": 2.72, "La–Rh": 2.99, "Y–Cu": 2.99}, "neighbours": {"La": "4 Rh at 2.99 Å, 3 Cu (2 at 3.02 and 1 at 3.09 Å), 6 Y (2 at 3.65 and 4 at 3.81 Å) and 2 La at 3.92 Å", "Y": "4 Cu at 2.99 Å, 3 Rh (2 at 3.02 and 1 at 3.09 Å) and 6 La (2 at 3.65 and 4 at 3.81 Å)", "Rh": "2 Cu at 2.72 Å, 4 La at 2.99 Å and 3 Y (2 at 3.02 and 1 at 3.09 Å)", "Cu": "2 Rh at 2.72 Å, 4 Y at 2.99 Å and 3 La (2 at 3.02 and 1 at 3.09 Å)"}, "shortest_distances_of_other_pairs_Å": {"Y–Y": 3.92, "Rh–Rh": 3.92, "Cu–Cu": 3.92}, "lowest_mixture_of_other_formulas": [{"formula": "Y2RhCu", "space_group": "P2_1/m", "share_of_atoms": 0.333, "formation_energy_eV_per_atom": -0.583, "structure_is_from": "OQMD"}, {"formula": "YCu2", "space_group": "Imma", "share_of_atoms": 0.25, "formation_energy_eV_per_atom": -0.244, "structure_is_from": "the Materials Project"}, {"formula": "La5Rh3", "space_group": "P-1", "share_of_atoms": 0.222, "formation_energy_eV_per_atom": -0.67, "structure_is_from": "Alexandria"}, {"formula": "La4Rh3", "space_group": "I-43d", "share_of_atoms": 0.194, "formation_energy_eV_per_atom": -0.736, "structure_is_from": "the Materials Project"}], "energy_above_that_mixture_meV_per_atom": 28}, "structure": {"cell": {"a": 4.328, "b": 3.919, "c": 10.768}, "sites": [["La", "2a", 0, 0, 0], ["Y", "2b", 0.5, 0, 0.2727], ["Rh", "2b", 0.5, 0, 0.5596], ["Cu", "2a", 0, 0, 0.7133]], "relaxed_in": "r²SCAN", "before_relaxation": {"source": "a calculated one from the Alexandria database", "space_group": "Amm2", "cell": {"a": 4.398, "b": 3.916, "c": 10.746}, "sites": [["La", "2a", 0, 0, 0], ["Y", "2b", 0.5, 0, 0.2739], ["Rh", "2b", 0.5, 0, 0.5586], ["Cu", "2a", 0, 0, 0.7144]]}}, "notes_on_the_results": {"notes": ["No lower state came from starting with parallel or opposed spins."]}, "run_times": {"relaxation_and_ground_state": ["The learned potential PET-MAD, first guess at the structure, which DFT may not use (4 atoms): 14 s on 4 vCPUs (AMD EPYC).", "r²SCAN single point, 10 runs: from 9 s (4 atoms, 420 k-points, light settings) to 38 s (8 atoms, 192 k-points, spin-polarised, light settings) on 4 vCPUs (AMD EPYC), summing to 3.4 min.", "r²SCAN relaxation (4 atoms, 400 k-points, 7 steps): 20 s on 4 vCPUs (AMD EPYC).", "r²SCAN relaxation (4 atoms, 2,352 k-points, 5 steps): 28 s on 16 vCPUs (AMD EPYC).", "r²SCAN single point with band energies (4 atoms, 480 k-points, bands at 369 k-points): 18 s on 4 vCPUs (AMD EPYC).", "Together these used 25 vCPU-minutes."]}}